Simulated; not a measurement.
{"fragment": "SiH2I2", "formula": "SiH2I2", "covered_by": "acac*, 5 in the cell, or 3.4 a nm²", "abbreviations": {"acac": "acetylacetonate, C5H7O2"}, "face": "CoSi₂(111)", "about": "Part of a network of reactions for the thermal atomic layer deposition of CoSi2 on itself. The slab was cut from the crystal at rev-vdW-DF2's lattice (a = 5.349 Å), and is 10.7 Å thick, with its lowest 50% of atoms held and Si outermost. In rev-vdW-DF2 it had the lowest surface energy of 18 endings of 9 low-index faces that aren't polar, each in its smallest cell, at chemical potentials midway between those of the film's equilibria with its two neighbouring solids. In rev-vdW-DF2's tests of this slab with Cl, CO and an adatom, a finer k-mesh than the energies' moved an energy of adsorption by up to 0.02 eV (1.6%), a wider cell (where the site was the same) by 0.01 eV (1.2%), and more held layers by 0.09 eV (7.5%), where the percentages are of those energies' mean size.", "method": "Plane-wave PAW DFT in our DFT code. rev-vdW-DF2 made the structures and vibrations, from starts that learned potentials proposed, and r²SCAN+rVV10, optB88-vdW and RPBE are single points on those structures. optB88-vdW is close kin to rev-vdW-DF2, so their agreement shows little. RPBE has no dispersion, so it binds large fragments too weakly, to the slab and to each other. A star marks what is adsorbed. Energies are electronic, with no zero-point energy unless they say so. PET-MAD ran with D3 dispersion. The slab is Co48Si96, with its lowest 72 atoms held, in a cell of 1.49 nm² by 32.5 Å, with a dipole correction. Its k-mesh is 2×2 shifted for structures and 3×3 shifted for energies, which are extrapolated from a Gaussian smearing of 0.2 eV. Each energy had a search for lower electronic states. rev-vdW-DF2's also tested for a magnet, and the other methods have spin only where it found one. In a bond or a structure the slab's atoms are marked (s) and the layer's (l), and z is from the slab's highest atom under the layer alone. Atoms count as bonded within 1.22 times the sum of their covalent radii plus 0.1 Å, and hollows of different stacking aren't told apart. Wavenumbers are with the slab held still, so by the reduced mass the stretch of a bond to one of its atoms is too low, by up to about half where that atom is much the lighter. The layer is held still too, so the stretch of a heavy atom's bond to one of its light atoms can be several times too low. The layer's copies are spectators, and whatever the equation names is added to them. Every structure has that same count, which stay whole on the slab but are arranged anew, and its energy is taken against the layer alone, as its own search arranged it, which needn't be the lowest way. What is added can squeeze the spectators into the rest of a small cell, which can cost more than on a wide face at this coverage. Only a metal atom that is added, bare or in a complex, may bond to spectators, and not if one of its ligands is their like. Any other bond to one counts as another species, and so as another step. Whether such a layer would form, or last at a process's temperature, isn't tested here.", "the_layer_alone_in_rev-vdW-DF2": {"copies_by_their_bonds": {"O to 1 Si (×2)": 5}}, "known_errors": ["Against 9 binding energies of H, O and small molecules on Ru, Rh and Ir, derived from measurements, the mean absolute error was 0.33 eV (29% of the mean size) in rev-vdW-DF2, 0.49 (43%) in r²SCAN+rVV10, 0.33 (29%) in optB88-vdW and 0.29 (25%) in RPBE. In rev-vdW-DF2, all of them were too strong. RPBE's error is mostly that of NH₃ and two alkanes, which it binds too weakly or not at all. In rev-vdW-DF2, 7 differences between them of over 0.2 eV (0.61 on average) were 25% off, and 100% had the right sign. So rev-vdW-DF2 missed our pass mark (0.2 eV and 25%, with differences under 50% off and 85% right in sign). Trends between faces are barely tested. No measured case had a halogen, a precursor or a large ligand, or was on Mo or a compound.", "That check is of clean faces. Among spectators only two values were checked, water's binding among O on Ru and CO's barrier to burning among O on Rh (with 0.44 of a layer, against the measured 0.5), and the mean absolute error was 0.18 eV (20% of the mean size) in rev-vdW-DF2, 0.33 (37%) in r²SCAN+rVV10, 0.18 (21%) in optB88-vdW and 0.27 (30%) in RPBE. These are too few for a pass.", "A lower arrangement may exist. A fragment that is no step's reactant has seldom had such a start.", "Of 161 random states and tops on covered faces, a search twice as long from another seed found one lower by over 0.1 eV for 29 (18%), by 1.12 eV at most, and only a higher one for 25. It found one for 1 of the 2 that had none.", "In 14 random cases with no spin in the narrower cells, VASP's r²SCAN+rVV10 gave the saddles' heights over their two ends within 0.008 eV of this program's on average (1.0% of their mean size), and 0.04 eV at worst."], "search": "The learned potential PET-MAD relaxed 56 starts, and then 48 changes to the lowest. The starts brought the free molecule down onto the layer or into a hole in it, or took its poses from the clean face, so a lower form may lie behind a barrier. Another learned potential relaxed the lowest again. DFT relaxed 4 of the proposed structures.", "reaction": "SiH2I2(g) → SiH2I2*", "its_energy_eV": {"covered": {"rev-vdW-DF2": -0.31, "r²SCAN+rVV10": -0.36, "optB88-vdW": -0.44, "RPBE": 0.16, "range": "0.60 eV, 189% of their mean size (0.13 eV without RPBE)", "signs": "differ, but only by RPBE's"}, "clean": {"rev-vdW-DF2": -0.53, "r²SCAN+rVV10": -0.53, "optB88-vdW": -0.63, "RPBE": 0.24}}, "rise_from_the_clean_face_eV": {"rev-vdW-DF2": 0.22, "r²SCAN+rVV10": 0.17, "optB88-vdW": 0.19, "RPBE": -0.08, "range": "0.30 eV, 182% of their mean size (0.05 eV without RPBE)", "signs": "differ, but only by RPBE's"}, "in_rev-vdW-DF2": {"bonded": "it lies clear of the slab", "bonded_on_the_clean_face": "no bond to the slab", "bonds_to_the_slab_Å": "none, and the nearest contact is 6.04 Å", "own_bonds_Å": {"I1–Si2": 2.47, "Si2–H3": 1.49, "Si2–H4": 1.49, "Si2–I5": 2.47}, "bader_charge_e": -0.07, "bader_charges_e": {"I1": -0.5, "Si2": 2.19, "H3": -0.62, "H4": -0.63, "I5": -0.5}, "work_function_eV": {"the_layer_alone": 2.52, "with_it": 2.9}, "wavenumbers_cm-1": "11 12 13 22 25 54 67 280 354 434 637 751 879 2149 2181", "to_the_nearest_spectators_Å": ["Si2–H(l) 3.21", "I1–H(l) 3.33", "I5–H(l) 3.58"], "structure_Å": "I1 0.00 0.00 7.33; Si2 2.44 -0.03 6.94; H3 2.70 -0.65 5.61; H4 3.06 -0.83 8.04; I5 3.50 2.21 6.96; H(l) 1.34 1.21 4.20; H(l) 0.53 -1.45 4.38; H(l) 4.96 0.71 4.06"}, "notes": ["Some of the clean face's values are from a cell of another width."], "notes_on_the_results": {"doubts": ["SiH2I2*, with the layer, moves an atom of the slab by about 0.92 Å, so it doesn't simply lie on the face as that was cut."]}, "run_times": ["a search for a fragment's layers with the learned potential PET-MAD (270 atoms): 12,859 s on 16 vCPUs (AMD EPYC).", "anneals by molecular dynamics, and relaxations with a learned potential, and not DFT (214 atoms): 112 s on one shared H100.", "relaxations with a learned potential, and not DFT, 2 runs (214 to 219 atoms): 5 s each on one shared H100.", "rev-vdW-DF2 relaxation of a slab in our DFT code, 9 runs (214 to 219 atoms): 604 to 1,547 s each on 16 vCPUs (AMD EPYC, Intel Xeon).", "rev-vdW-DF2 single point on a slab in our DFT code, with a search for lower electronic states, 3 runs (214 to 219 atoms): 589 to 980 s each on 32 vCPUs (AMD EPYC, Intel Xeon).", "a search for a fragment's poses with the learned potential PET-MAD (149 atoms): 952 s on 16 vCPUs (AMD EPYC).", "a search for a fragment's poses among spectators with the learned potential PET-MAD (219 atoms): 1,655 s on 16 vCPUs (AMD EPYC).", "r²SCAN+rVV10 single point on a slab in our DFT code, with a search for lower electronic states, 3 runs (214 to 219 atoms): 290 to 600 s each on 32 vCPUs (AMD EPYC, Intel Xeon).", "optB88-vdW single point on a slab in our DFT code, with a search for lower electronic states, 3 runs (214 to 219 atoms): 83 to 105 s each on 32 vCPUs (AMD EPYC, Intel Xeon).", "RPBE single point on a slab in our DFT code, with a search for lower electronic states, 3 runs (214 to 219 atoms): 58 to 88 s each on 32 vCPUs (AMD EPYC).", "rev-vdW-DF2 single point on a slab in our DFT code, with a search for lower electronic states, 2 runs (214 atoms): 65 to 79 s each on 16 vCPUs (AMD EPYC).", "rev-vdW-DF2 force constants of an adsorbate by finite differences in our DFT code (219 atoms): 4,112 s on 16 vCPUs (Intel Xeon)."]}